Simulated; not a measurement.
{"formula": "KCa(CO3)F", "space_group": "P-6m2", "property": "piezoelectric response", "method": {"name": "r²SCAN, from the Berry phases and stresses of strained cells, the Born charges and the vibrations at Γ, at 0 K", "program": "dft", "known_error": "In our tests of r²SCAN on three crystals like wurtzite, d₃₃ was 2 to 20% from the measured one, and a soft crystal's coefficients, or those whose electrons' and atoms' parts largely cancel, can be much further off."}, "notes": ["The coefficients are the independent ones of one domain, in Voigt's notation, with x along a and y in the plane of a and b. e is for a held strain, and d for a free crystal. Both change sign in the inverted crystal.", "The remaining notes are on the crystal's structure and ground state.", "The gap in r²SCAN is typically 20 to 30% too narrow, by our tests."], "structure": {"cell": {"a": 5.079, "c": 4.457}, "sites": [["K", "1a", 0, 0, 0], ["Ca", "1d", "1/3", "2/3", 0.5], ["C", "1f", "2/3", "1/3", 0.5], ["O", "3k", 0.8127, 0.1873, 0.5], ["F", "1c", "1/3", "2/3", 0]], "relaxed_in": "r²SCAN", "starting_structure": "a measured one from the Crystallography Open Database"}, "values": {"largest_longitudinal_e_C_per_m2": 0.27, "largest_longitudinal_d_pC_per_N": 3.7, "largest_shear_d_pC_per_N": 7.4, "size_of_hydrostatic_d_pC_per_N": 0.0, "largest_longitudinal_g_mV_m_per_N": 46.2, "largest_thickness_coupling_k2_percent": 0.8, "largest_shear_thickness_coupling_k2_percent": 2.5, "largest_clamped_film_e31f_C_per_m2": 0.36, "largest_harvesting_figure_GPa": 1.7, "e_C_per_m2": {"e22": -0.27}, "d_pC_per_N": {"d22": -3.7}, "elastic_constants_GPa": {"C11": 110, "C12": 37.2, "C13": 29.6, "C33": 123, "C44": 22.1}}, "ground_state": {"method": "r²SCAN", "program": "dft", "energy_above_hull_meV_per_atom": 0, "magnetic_order": "none"}, "notes_on_the_results": {"notes": ["The longitudinal e is largest in size along the lattice's [1 −1 0], at −0.27 C/m². Of that, −0.29 comes from the electrons with the atoms held, and +0.02 from the atoms' shifts.", "A plate's most nearly longitudinal thickness vibration has a coupling k² of up to 0.8%, with the plate's normal along the lattice's [1 −1 0]. Along it, the static permittivity with the cell held is 8.8, and the stiffness against stretching is 110 GPa. A shear thickness vibration's k² is up to 2.5%, with the normal along a. Its motion is along (x, y, z) = (0.00, 1.00, 0.00), with an e of 0.27 C/m² in size and a stiffness at zero field of 36.6 GPa. The static permittivity along that normal is 8.8.", "In a film that its substrate holds in the plane, the transverse coefficient e₃₁,f, which is the charge on its faces for a stretch in the plane, is up to 0.36 C/m² in size, with the film's normal along the lattice's [1 −1 0]. With that normal, e₃₁,f is +0.36 C/m² for a stretch along (x, y, z) = (0.50, 0.87, 0.00), against +0.07 for one across that. Of the +0.36, +0.38 comes from the electrons with the atoms held, and −0.02 from the atoms' shifts. The harvesting figure e₃₁,f²/ε is up to 1.7 GPa, with the normal along the lattice's [1 −1 0], where the film's relative permittivity is 8.9.", "In size, the largest longitudinal d is 3.7 pC/N, along the lattice's [1 −1 0]. The largest voltage coefficient g of a plate with electrodes on its faces, which is d over the free crystal's permittivity, both along its normal, is 46.2 mV m/N, along the lattice's [1 −1 0]. The largest shear coefficient of any cut is 7.4 pC/N in size, with the field along a, and the shear in a plane that contains the field. The crystal isn't polar, so an equal pressure on all sides gives no polarisation."]}, "run_times": {"this_property": ["r²SCAN DFPT Γ-point phonons, permittivity and Born charges with their ground state (7 atoms, 5×5×5 k-mesh, further k-points of its own for the field's response): 18 s on 4 vCPUs (AMD EPYC).", "r²SCAN single point with Berry-phase polarisation, 5 runs (7 atoms, 150 k-points): 6 to 7 s each on 4 vCPUs (AMD EPYC), summing to 32 s.", "Together these used 3.3 vCPU-minutes."]}}